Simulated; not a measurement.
{"formula": "TaO(PO4)", "space_group": "Pnma", "property": "Seebeck coefficient against doping and temperature", "of": {"carriers": "electrons"}, "method": {"name": "Boltzmann equation at a constant relaxation time, on HSE06's bands with spin–orbit coupling, as our own script fitted them to its levels and r²SCAN's", "program": "The DFT code and BoltzTraP2 26.3.1", "known_error": "In our only tests with gaps over 1 eV in r²SCAN, on three oxides and TiCoSb, whose gaps reach 2.2 eV, it fell short of all 14 measured coefficients, typically by a third. Our checks add no k-points between the lines that a note describes, so a value can occasionally be off by several times what they show, above all where many bands cross near an edge, as in a supercell."}, "notes": ["Each mass is that of one parabolic band with as many electrons and the same conductivity or Seebeck coefficient.", "While one sign of carrier conducts, the coefficient depends on how the relaxation time changes with energy, and not on its length. The second set of values has scattering in proportion to the density of states, which in doped crystals missed measurements by more, nearly always falling short, and sometimes had the wrong sign.", "The highest power factor is sought among the dopings of 10¹⁷ to 10²¹ per cm³ that give the coefficient the carriers' own sign, and leave the Fermi level within 0.5 eV of the gap.", "Doping only moves the Fermi level in the static crystal's bands, which is crude at 10²¹ per cm³. Phonon drag and polarons are left out, and whether the crystal can be so doped or so heated isn't calculated.", "The remaining notes are on the crystal's structure and ground state.", "In a wide-gap oxide of Ti, V, Nb, Ta, Mo or W, the gap in r²SCAN is typically 0 to 15% below the measured edge of absorption, by our tests."], "caution": "Some of these results are doubtful; see the notes after them.", "values": {"net_doping_per_cm3": [1e+18, 1e+19, 1e+20, 1e+21], "seebeck_coefficient_microvolt_per_K": {"300 K": [-631, -434, -249, -78], "600 K": [-708, -510, -312, -111], "900 K": [-732, -534, -335, -129]}, "seebeck_coefficient_with_scattering_by_density_of_states_microvolt_per_K": {"300 K": [-543, -347, -177, -105], "600 K": [-693, -495, -305, -137], "900 K": [-740, -542, -345, -147]}, "seebeck_coefficient_by_axis_microvolt_per_K": {"a": {"300 K": [-530, -332, -139, null], "600 K": [null, null, null, null], "900 K": [null, null, null, null]}, "b": {"300 K": [-639, -442, -255, -79], "600 K": [-712, -513, -315, -112], "900 K": [-734, -536, -336, -129]}, "c": {"300 K": [-540, -343, -152, null], "600 K": [-610, -411, -213, null], "900 K": [null, null, null, null]}}, "conductivity_over_relaxation_time_1e18_per_ohm_m_s": {"300 K": [0.028, 0.28, 2.7, 25], "600 K": [0.026, 0.26, 2.6, 24], "900 K": [0.025, 0.25, 2.4, 23]}, "conductivity_over_relaxation_time_by_axis_1e18_per_ohm_m_s": {"a": {"300 K": [0.0021, 0.02, 0.16, null], "600 K": [null, null, null, null], "900 K": [null, null, null, null]}, "b": {"300 K": [0.078, 0.78, 7.7, 75], "600 K": [0.075, 0.75, 7.5, 72], "900 K": [0.072, 0.72, 7.2, 69]}, "c": {"300 K": [0.0045, 0.044, 0.35, null], "600 K": [0.0019, 0.019, 0.17, null], "900 K": [null, null, null, null]}}, "fermi_level_above_the_conduction_band_bottom_eV": {"300 K": [-0.11, -0.05, 0.01, 0.12], "600 K": [-0.29, -0.17, -0.05, 0.11], "900 K": [-0.49, -0.31, -0.13, 0.1]}, "conductivity_mass_in_electron_masses": {"300 K": [1.0, 1.0, 1.0, 1.1], "600 K": [1.1, 1.1, 1.1, 1.2], "900 K": [1.1, 1.1, 1.2, 1.2]}, "seebeck_mass_in_electron_masses": {"300 K": [2.9, 2.9, 3.1, 2.7], "600 K": [2.6, 2.6, 2.6, 2.0], "900 K": [2.1, 2.1, 2.1, 1.7]}, "highest_power_factor_over_relaxation_time_1e10_W_per_m_K2_s": {"300 K": 23, "600 K": 38, "900 K": 45}, "doping_at_that_power_factor_per_cm3": {"300 K": 4e+20, "600 K": 5e+20, "900 K": 5e+20}, "seebeck_coefficient_at_that_power_factor_microvolt_per_K": {"300 K": -149, "600 K": -180, "900 K": -186}, "gap_of_these_bands_eV": 4.56}, "structure": {"cell": {"a": 11.329, "b": 5.366, "c": 6.721}, "sites": [["Ta", "4c", 0.0625, 0.25, 0.1684], ["P", "4c", 0.346, 0.25, 0.9724], ["O", "4a", 0, 0, 0], ["O", "4c", 0.215, 0.25, 0.0295], ["O", "4c", 0.4186, 0.25, 0.1647], ["O", "8d", 0.1278, 0.5155, 0.3533]], "relaxed_in": "r²SCAN", "starting_structure": "a calculated one from the Materials Project"}, "ground_state": {"method": "r²SCAN", "program": "dft", "energy_above_hull_meV_per_atom": 0, "magnetic_order": "none"}, "notes_on_the_results": {"notes": ["The bands are r²SCAN's, corrected by a fit to HSE06's own levels at 36 k-points. Near the edges the fit misses a point that is left out of it by about 2 meV, on average.", "The bands have a gap of 4.56 eV, against a gap of 3.50 eV in r²SCAN with spin–orbit coupling.", "Within 0.3 eV of their bottom, the conduction bands have minima at Γ (one valley) and at the zone-boundary point k = (0.5, 0, 0) (one valley, 0.05 eV higher). Here k is in the reciprocal axes of the conventional cell. Valleys with a barrier of under 15 meV between them count as one. Where two bands cross, the interpolation can make the crossing look like a valley.", "The sums count the calculated bands' states within 1.2 eV of the band edges, with BoltzTraP2's limit on the Fermi function's argument (fd._FD_XMAX) set to 60. For the second set, our script finds the mean squared velocity at each energy in bins of 0.005 meV, on up to eight randomly shifted k-meshes.", "BoltzTraP2 interpolated the bands from 670 k-points that symmetry leaves distinct, and misses further points near the edges by about 1 meV. The crystal's lattice planes lie up to 11.3 Å apart, so each k-point near a band edge was put on a line of 16 across the zone, at right angles to those planes. As a check, the sums were repeated with lines of half as many, and with a Fourier series that is smoother from one line to the next, each time with other random shifts. That changes the given tables of Seebeck coefficients and conductivities by 3% or less, with a coefficient's size taken as at least 86 μV/K and at most 500. The values along an axis are null wherever it conducts under 2% as well as the best, since the fit's errors of a few meV can exceed the bands' own dispersion along it.", "The values without an axis are for grains of all orientations side by side. It can conduct under 5% as well along a and along c as it does at best, so the coefficient there is of little use.", "The remaining notes are on the crystal's structure and ground state.", "The crystal's relaxation began in space group P2_1/m with 28 atoms in the primitive cell, and ended within 0.03 Å of the higher symmetry of space group Pnma."]}, "run_times": {"this_property": ["r²SCAN+SOC single point with band energies, 5 runs (28 atoms, 24 k-points): from 14 s (bands at 6 k-points) to 55 s (bands at 74 k-points) on 16 vCPUs (AMD EPYC), summing to 3.2 min.", "Gaussian-process model of a hybrid's correction to the bands, 3 runs: 2 to 3 s each on 4 vCPUs (AMD EPYC), summing to 8 s.", "HSE06+SOC single point with band energies, 4 runs (28 atoms, 12 k-points, light settings): from 65 s (bands at 6 k-points) to 1.8 min (bands at 9 k-points) on 32 vCPUs (AMD EPYC), summing to 5.9 min.", "r²SCAN+SOC single point with band energies, 7 runs (28 atoms, 24 k-points): from 49 s to 2.5 min (both of those: bands at 71 k-points) on 16 vCPUs (Intel Xeon), summing to 14 min.", "BoltzTraP2, band interpolation and Boltzmann transport, 3 runs (28 atoms, 20 bands): from 21 s to 49 s (both of those: 670 irreducible k-points) on 4 vCPUs, summing to 1.8 min.", "BoltzTraP2, band interpolation and search for valleys (28 atoms, 20 bands, 178 irreducible k-points): 5 s on 4 vCPUs (AMD EPYC).", "Together these used 7.9 vCPU-hours."]}}